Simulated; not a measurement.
{"formula": "KBiP2S7", "space_group": "P2_1/c", "property": "surface energy and band edges", "of": {"face": "(1 0 0)", "termination": "S, with S at 0.84 Å and BiS at 1.43 Å beneath it as cut"}, "method": {"name": "r²SCAN+rVV10 on a slab, with HSE06 for the band edges that are marked so", "program": "dft", "known_error": "In our tests on ten faces, ionisation energies were on average 0.4 eV off in HSE06 and 0.8 in r²SCAN, and up to 1.1 and 1.7 too low (MgO), and seven faces' affinities 0.3 and 0.4 eV off on average, and up to 0.9 and 1.2; the surface energy is untested."}, "notes": ["The band edges are the crystal's own, and leave out the face's states in the gap.", "The cut parts a slightly buckled plane of atoms, and a face that ends in the whole plane can have very different values.", "The cut breaks 7.1 Bi–S (2.90 to 3.04 Å) bonds per nm², for the two new faces together.", "The slab is bare and stoichiometric. A learned potential (PET-OMat) chose its cut and starting positions, from which r²SCAN+rVV10 relaxed it, with its middle held. A reconstruction may have been missed.", "The remaining notes are on the crystal's structure and ground state.", "Without spin–orbit coupling, the gap in r²SCAN+rVV10 of a compound of Pb, Bi or Po can be far wider than the real one, as it is in PbTe and Bi₂Te₃.", "With spin–orbit coupling a gap in r²SCAN+rVV10 is usually too narrow, so it needn't be nearer the real one than the gap without."], "caution": "The crystal's structure or ground state is in some doubt; see the notes after the results.", "values": {"surface_energy_J_per_m2": 0.3, "ionisation_energy_eV": 6.68, "electron_affinity_eV": 4.02, "ionisation_energy_hse06_eV": 7.06, "electron_affinity_hse06_eV": 3.82, "gap_at_face_eV": 2.32, "filled_surface_states_above_valence_top_eV": 0.19, "empty_surface_states_below_conduction_bottom_eV": 0.15, "tensile_surface_stress_averaged_over_directions_N_per_m": 0.2, "outer_atoms_move_out_from_slab_middle_A": {"S": 0.03}}, "structure": {"cell": {"a": 9.507, "b": 12.283, "c": 9.115, "beta": 90.35}, "sites": [["K", "4e", 0.1151, 0.1911, 0.1267], ["Bi", "4e", 0.3426, 0.639, 0.6204], ["P", "4e", 0.2203, 0.6028, 0.9805], ["P", "4e", 0.319, 0.0372, 0.8008], ["S", "4e", 0.1149, 0.7072, 0.1113], ["S", "4e", 0.1218, 0.5532, 0.7943], ["S", "4e", 0.1651, 0.5295, 0.4263], ["S", "4e", 0.2477, 0.0523, 0.5799], ["S", "4e", 0.3469, 0.1955, 0.8509], ["S", "4e", 0.4067, 0.6728, 0.9293], ["S", "4e", 0.4956, 0.5549, 0.3135]], "relaxed_in": "r²SCAN+rVV10", "starting_structure": "a calculated one from the Materials Project", "slab": {"atoms": 132, "thickness_A": 28.5, "surface_cell": {"a": 9.12, "b": 12.28, "gamma": 90.0}}}, "ground_state": {"method": "r²SCAN+rVV10", "program": "dft", "energy_above_hull_meV_per_atom": 0, "magnetic_order": "none"}, "notes_on_the_results": {"notes": ["The values leave out spin–orbit coupling, which takes the crystal's gap from 2.66 to 2.01 eV, and can move both band edges.", "Another cut of this face gives 0.24 J/m².", "The remaining notes are on the crystal's structure and ground state.", "The ground state's band edges weren't searched for again with spin–orbit coupling, so its gap with that may be too wide."]}, "run_times": {"this_property": ["The learned potential PET-OMat, first guess at the structure, which DFT may not use (44 atoms): 14 s on 4 vCPUs (Intel Xeon).", "The learned potential PET-OMat, screening and relaxations of candidate slabs, 4 runs: from 1.9 min (at most 128 atoms, 1 face) to 10 min (at most 128 atoms, 10 faces) on 16 vCPUs (AMD EPYC), summing to 25 min.", "r²SCAN+rVV10 relaxation in a fixed cell, 8 runs (4 k-points, cell with vacuum): from 38 s (44 atoms, 8 steps) to 2.4 min (132 atoms, 8 steps) on 16 vCPUs (AMD EPYC), summing to 10 min.", "r²SCAN+rVV10 single point, 15 runs: from 11 s (44 atoms, 18 k-points) to 68 s (132 atoms, 6 k-points, cell with vacuum) on 16 vCPUs, summing to 7.9 min.", "r²SCAN+rVV10 single point with band energies, 6 runs: from 10 s (44 atoms, 12 k-points, bands at 1 k-point) to 3.1 min (132 atoms, 6 k-points, bands at 14 k-points, cell with vacuum) on 16 vCPUs (AMD EPYC), summing to 10 min.", "HSE06 single point with band energies (44 atoms, 6 k-points, bands at 3 k-points): 35 s on 32 vCPUs (AMD EPYC).", "HSE06 single point, 4 runs (cell with vacuum): from 49 s (44 atoms, 4 k-points) to 2.6 min (88 atoms, 2 k-points) on 16 vCPUs (AMD EPYC), summing to 8.2 min.", "Together these used 17 vCPU-hours.", "These runs were for 4 cuts of its faces together."]}}